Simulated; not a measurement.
{"series": "O, at the dangling bond that H127 leaves in a stack of SiO₂ on Si(110), and in stacks of the same bonding, by the channel's share of Ge", "what_changes": "the channel's share of Ge", "about": "These values are gathered from the members' own records, and the series may have further members that aren't given here. A pair of members is compared in the methods that have both. The methods disagree on it if two put it in opposite orders, each by more than any stated margin, and it's otherwise too close to tell if one is within that margin. Signs are counted likewise. A percentage is null where the mean size is within the margin. Agreement between methods doesn't show that they're right.", "quantities": [{"quantity": "the binding energy against the free atoms or radicals, in eV, with the Fermi level at mid-gap in the material that each member names", "methods_and_checks": [{"for": ["0%: a dangling bond on Si, backed by three O, with Si"], "about": "Plane-wave PAW DFT, with waves that fade out about a cutoff of 510 eV and end at 561, the one k-point (¼, ¼, ¼) and 0.01 eV of Gaussian smearing. The meta-GGA r²SCAN and the screened hybrid HSE06 each relaxed all the atoms, at a fixed lattice. The learned potential PET-MAD proposed the forms. Each defect is in its lowest held charge, and a group such as OH is whole unless a note says otherwise. A layer's band edges are calculated apart, in the same functional on a k-mesh, and lined up by the potential at its inner atoms. They are the bulk material's, and lack a thin layer's confinement, though a monolayer's are those of the lone sheet. A crystal's have r²SCAN's shift from spin–orbit coupling, which nothing else has, and a glass's lie in the tails of its bands. Against 10 measured activation energies of H₂'s reaction with dangling bonds and of the H's loss, with zero-point terms, HSE06 was 0.35 eV off on average (16% of their size). That missed our marks, but beat predicting no change between like cases. The others' mean misses were: HISS 0.36 eV (17%), r²SCAN 0.39 eV (18%). At the Si and Ge of a channel, its barriers counted from H₂ in the gas were on average 0.33 eV too low (21%), and its energies to free an H atom 0.48 eV too high (18%). Some of the measured barriers count from H₂ dissolved in the oxide, which could move that first error by 0.1 eV (6%) either way. Those are all in Si, SiGe, SiC or SiO₂, and no other material's, passivant's or step's energy was checked. r²SCAN's anharmonic X–H stretches were on average 2.6% from 12 measured ones, some of them on free surfaces. That failed our check, as it did no better between like cases than predicting no change. Against 10 measured levels of dangling bonds at Si and SiC under SiO₂, HSE06 was 0.58 eV off on average (28% of the gap). That failed our check, as it did no better between like cases than predicting no change. On Si its +1/0 levels were on average 0.31 eV too low (28%), and its 0/−1 levels 0.13 eV too high (12%). On SiC those of a C adatom over a second-layer C, which may not be the measured centre, were 2.01 eV too high (62%). Against 46 measured levels of main-group defects in bulk crystals, placed in the middle of such stacks' channels, HSE06 gave a value for 43, and was 0.13 eV off on average (7% of the gap). That missed our marks, but beat predicting no change between like cases. Against 24 measured levels of transition metals placed likewise, HSE06 was 0.18 eV off on average (13% of the gap). That passed our check. Against 9 measured levels in insulators, which are less surely assigned, HSE06 gave a value for 7, and was 0.54 eV off on average (8% of the insulator's calculated gap), mostly too low. That missed our marks, but beat predicting no change between like cases. Against 36 measured valence offsets at insulators, HSE06 was 0.73 eV off on average (36% of their size), mostly too low. That missed our marks, but beat predicting no change between like cases. HSE06's isotropic hyperfine couplings were a median of 22% from 9 measured ones. That missed our marks, but beat predicting no change between like cases. For SiO₂ on Si(110), the HSE06 barrier for holes from Si into amorphous SiO₂, as a mean over its interfaces, is 0.91 eV (20%) under the median of 4 laboratories' measurements. For SiO₂ on Si(110), the HSE06 barrier for electrons from the valence edge of Si into amorphous SiO₂, as a mean over its interfaces, is 0.33 eV (8%) under the median of 2 laboratories' measurements."}, {"for": ["25%: a dangling bond on Si, backed by three O, with Si₀.₇₅Ge₀.₂₅"], "about": "Plane-wave PAW DFT, with waves that fade out about a cutoff of 510 eV and end at 561, the one k-point (¼, ¼, ¼) and 0.01 eV of Gaussian smearing. The meta-GGA r²SCAN and the screened hybrid HSE06 each relaxed all the atoms, at a fixed lattice. The learned potential PET-MAD proposed the forms. Each defect is in its lowest held charge, and a group such as OH is whole unless a note says otherwise. A layer's band edges are calculated apart, in the same functional on a k-mesh, and lined up by the potential at its inner atoms. They are the bulk material's, and lack a thin layer's confinement, though a monolayer's are those of the lone sheet. A crystal's have r²SCAN's shift from spin–orbit coupling, which nothing else has, and a glass's lie in the tails of its bands. Against 10 measured activation energies of H₂'s reaction with dangling bonds and of the H's loss, with zero-point terms, HSE06 was 0.35 eV off on average (16% of their size). That missed our marks, but beat predicting no change between like cases. The others' mean misses were: HISS 0.36 eV (17%), r²SCAN 0.39 eV (18%). At the Si and Ge of a channel, its barriers counted from H₂ in the gas were on average 0.33 eV too low (21%), and its energies to free an H atom 0.48 eV too high (18%). Some of the measured barriers count from H₂ dissolved in the oxide, which could move that first error by 0.1 eV (6%) either way. Those are all in Si, SiGe, SiC or SiO₂, and no other material's, passivant's or step's energy was checked. r²SCAN's anharmonic X–H stretches were on average 2.6% from 12 measured ones, some of them on free surfaces. That failed our check, as it did no better between like cases than predicting no change. Against 10 measured levels of dangling bonds at Si and SiC under SiO₂, HSE06 was 0.58 eV off on average (28% of the gap). That failed our check, as it did no better between like cases than predicting no change. On Si its +1/0 levels were on average 0.31 eV too low (28%), and its 0/−1 levels 0.13 eV too high (12%). On SiC those of a C adatom over a second-layer C, which may not be the measured centre, were 2.01 eV too high (62%). Against 46 measured levels of main-group defects in bulk crystals, placed in the middle of such stacks' channels, HSE06 gave a value for 43, and was 0.13 eV off on average (7% of the gap). That missed our marks, but beat predicting no change between like cases. Against 24 measured levels of transition metals placed likewise, HSE06 was 0.18 eV off on average (13% of the gap). That passed our check. Against 9 measured levels in insulators, which are less surely assigned, HSE06 gave a value for 7, and was 0.54 eV off on average (8% of the insulator's calculated gap), mostly too low. That missed our marks, but beat predicting no change between like cases. Against 36 measured valence offsets at insulators, HSE06 was 0.73 eV off on average (36% of their size), mostly too low. That missed our marks, but beat predicting no change between like cases. HSE06's isotropic hyperfine couplings were a median of 22% from 9 measured ones. That missed our marks, but beat predicting no change between like cases."}], "members": [{"member": "0%: a dangling bond on Si, backed by three O, with Si", "note": "At mid-gap HSE06 has the charge +1 when bare, and −1 with the passivant. The stack was built round an H atom at this site, so a larger passivant may have less room than one that was there as the insulator grew.", "HSE06": 5.24, "HISS": 5.08, "r²SCAN": 5.73}, {"member": "25%: a dangling bond on Si, backed by three O, with Si₀.₇₅Ge₀.₂₅", "note": "At mid-gap HSE06 has the charge +1 when bare, and −1 with the passivant. The stack was built round an H atom at this site, so a larger passivant may have less room than one that was there as the insulator grew. Bare: In r²SCAN the search found a lower electronic state for charge −1, whose energy is given without a relaxation of its own.", "HSE06": 5.56, "HISS": 5.42, "r²SCAN": 6.02}], "agreement": {"margin": 0.05, "all methods": {"on_each_member's_sign": {"agree": 2, "disagree": 0}, "on_each_pair's_order": {"agree": 1, "disagree": 0}}, "HISS against HSE06": {"on_each_member's_sign": {"agree": 2, "disagree": 0}, "on_each_pair's_order": {"agree": 1, "disagree": 0}, "mean_difference": -0.15, "mean_absolute_difference_as_percent_of_the_mean_size": 2.8, "mean_absolute_difference_in_changes_between_members_as_percent_of_their_mean_size": 6.3}, "r²SCAN against HSE06": {"on_each_member's_sign": {"agree": 2, "disagree": 0}, "on_each_pair's_order": {"agree": 1, "disagree": 0}, "mean_difference": 0.475, "mean_absolute_difference_as_percent_of_the_mean_size": 8.8, "mean_absolute_difference_in_changes_between_members_as_percent_of_their_mean_size": 9.4}}}, {"quantity": "the energy that passivation takes up, in eV, with atoms exchanged with their elements and the Fermi level at mid-gap in the material that each member names", "methods_and_checks": [{"for": ["0%: a dangling bond on Si, backed by three O, with Si"], "about": "Plane-wave PAW DFT, with waves that fade out about a cutoff of 510 eV and end at 561, the one k-point (¼, ¼, ¼) and 0.01 eV of Gaussian smearing. The meta-GGA r²SCAN and the screened hybrid HSE06 each relaxed all the atoms, at a fixed lattice. The learned potential PET-MAD proposed the forms. Each defect is in its lowest held charge, and a group such as OH is whole unless a note says otherwise. A layer's band edges are calculated apart, in the same functional on a k-mesh, and lined up by the potential at its inner atoms. They are the bulk material's, and lack a thin layer's confinement, though a monolayer's are those of the lone sheet. A crystal's have r²SCAN's shift from spin–orbit coupling, which nothing else has, and a glass's lie in the tails of its bands. Against 10 measured activation energies of H₂'s reaction with dangling bonds and of the H's loss, with zero-point terms, HSE06 was 0.35 eV off on average (16% of their size). That missed our marks, but beat predicting no change between like cases. The others' mean misses were: HISS 0.36 eV (17%), r²SCAN 0.39 eV (18%). At the Si and Ge of a channel, its barriers counted from H₂ in the gas were on average 0.33 eV too low (21%), and its energies to free an H atom 0.48 eV too high (18%). Some of the measured barriers count from H₂ dissolved in the oxide, which could move that first error by 0.1 eV (6%) either way. Those are all in Si, SiGe, SiC or SiO₂, and no other material's, passivant's or step's energy was checked. r²SCAN's anharmonic X–H stretches were on average 2.6% from 12 measured ones, some of them on free surfaces. That failed our check, as it did no better between like cases than predicting no change. Against 10 measured levels of dangling bonds at Si and SiC under SiO₂, HSE06 was 0.58 eV off on average (28% of the gap). That failed our check, as it did no better between like cases than predicting no change. On Si its +1/0 levels were on average 0.31 eV too low (28%), and its 0/−1 levels 0.13 eV too high (12%). On SiC those of a C adatom over a second-layer C, which may not be the measured centre, were 2.01 eV too high (62%). Against 46 measured levels of main-group defects in bulk crystals, placed in the middle of such stacks' channels, HSE06 gave a value for 43, and was 0.13 eV off on average (7% of the gap). That missed our marks, but beat predicting no change between like cases. Against 24 measured levels of transition metals placed likewise, HSE06 was 0.18 eV off on average (13% of the gap). That passed our check. Against 9 measured levels in insulators, which are less surely assigned, HSE06 gave a value for 7, and was 0.54 eV off on average (8% of the insulator's calculated gap), mostly too low. That missed our marks, but beat predicting no change between like cases. Against 36 measured valence offsets at insulators, HSE06 was 0.73 eV off on average (36% of their size), mostly too low. That missed our marks, but beat predicting no change between like cases. HSE06's isotropic hyperfine couplings were a median of 22% from 9 measured ones. That missed our marks, but beat predicting no change between like cases. For SiO₂ on Si(110), the HSE06 barrier for holes from Si into amorphous SiO₂, as a mean over its interfaces, is 0.91 eV (20%) under the median of 4 laboratories' measurements. For SiO₂ on Si(110), the HSE06 barrier for electrons from the valence edge of Si into amorphous SiO₂, as a mean over its interfaces, is 0.33 eV (8%) under the median of 2 laboratories' measurements."}, {"for": ["25%: a dangling bond on Si, backed by three O, with Si₀.₇₅Ge₀.₂₅"], "about": "Plane-wave PAW DFT, with waves that fade out about a cutoff of 510 eV and end at 561, the one k-point (¼, ¼, ¼) and 0.01 eV of Gaussian smearing. The meta-GGA r²SCAN and the screened hybrid HSE06 each relaxed all the atoms, at a fixed lattice. The learned potential PET-MAD proposed the forms. Each defect is in its lowest held charge, and a group such as OH is whole unless a note says otherwise. A layer's band edges are calculated apart, in the same functional on a k-mesh, and lined up by the potential at its inner atoms. They are the bulk material's, and lack a thin layer's confinement, though a monolayer's are those of the lone sheet. A crystal's have r²SCAN's shift from spin–orbit coupling, which nothing else has, and a glass's lie in the tails of its bands. Against 10 measured activation energies of H₂'s reaction with dangling bonds and of the H's loss, with zero-point terms, HSE06 was 0.35 eV off on average (16% of their size). That missed our marks, but beat predicting no change between like cases. The others' mean misses were: HISS 0.36 eV (17%), r²SCAN 0.39 eV (18%). At the Si and Ge of a channel, its barriers counted from H₂ in the gas were on average 0.33 eV too low (21%), and its energies to free an H atom 0.48 eV too high (18%). Some of the measured barriers count from H₂ dissolved in the oxide, which could move that first error by 0.1 eV (6%) either way. Those are all in Si, SiGe, SiC or SiO₂, and no other material's, passivant's or step's energy was checked. r²SCAN's anharmonic X–H stretches were on average 2.6% from 12 measured ones, some of them on free surfaces. That failed our check, as it did no better between like cases than predicting no change. Against 10 measured levels of dangling bonds at Si and SiC under SiO₂, HSE06 was 0.58 eV off on average (28% of the gap). That failed our check, as it did no better between like cases than predicting no change. On Si its +1/0 levels were on average 0.31 eV too low (28%), and its 0/−1 levels 0.13 eV too high (12%). On SiC those of a C adatom over a second-layer C, which may not be the measured centre, were 2.01 eV too high (62%). Against 46 measured levels of main-group defects in bulk crystals, placed in the middle of such stacks' channels, HSE06 gave a value for 43, and was 0.13 eV off on average (7% of the gap). That missed our marks, but beat predicting no change between like cases. Against 24 measured levels of transition metals placed likewise, HSE06 was 0.18 eV off on average (13% of the gap). That passed our check. Against 9 measured levels in insulators, which are less surely assigned, HSE06 gave a value for 7, and was 0.54 eV off on average (8% of the insulator's calculated gap), mostly too low. That missed our marks, but beat predicting no change between like cases. Against 36 measured valence offsets at insulators, HSE06 was 0.73 eV off on average (36% of their size), mostly too low. That missed our marks, but beat predicting no change between like cases. HSE06's isotropic hyperfine couplings were a median of 22% from 9 measured ones. That missed our marks, but beat predicting no change between like cases."}], "members": [{"member": "0%: a dangling bond on Si, backed by three O, with Si", "note": "At mid-gap HSE06 has the charge +1 when bare, and −1 with the passivant. The stack was built round an H atom at this site, so a larger passivant may have less room than one that was there as the insulator grew.", "HSE06": -2.52, "HISS": -2.55, "r²SCAN": -2.9}, {"member": "25%: a dangling bond on Si, backed by three O, with Si₀.₇₅Ge₀.₂₅", "note": "At mid-gap HSE06 has the charge +1 when bare, and −1 with the passivant. The stack was built round an H atom at this site, so a larger passivant may have less room than one that was there as the insulator grew. Bare: In r²SCAN the search found a lower electronic state for charge −1, whose energy is given without a relaxation of its own.", "HSE06": -2.84, "HISS": -2.89, "r²SCAN": -3.19}], "agreement": {"margin": 0.05, "all methods": {"on_each_member's_sign": {"agree": 2, "disagree": 0}, "on_each_pair's_order": {"agree": 1, "disagree": 0}}, "HISS against HSE06": {"on_each_member's_sign": {"agree": 2, "disagree": 0}, "on_each_pair's_order": {"agree": 1, "disagree": 0}, "mean_difference": -0.04, "mean_absolute_difference_as_percent_of_the_mean_size": 1.5, "mean_absolute_difference_in_changes_between_members_as_percent_of_their_mean_size": 6.3}, "r²SCAN against HSE06": {"on_each_member's_sign": {"agree": 2, "disagree": 0}, "on_each_pair's_order": {"agree": 1, "disagree": 0}, "mean_difference": -0.365, "mean_absolute_difference_as_percent_of_the_mean_size": 13.6, "mean_absolute_difference_in_changes_between_members_as_percent_of_their_mean_size": 9.4}}}, {"quantity": "the level 0/−1 with the passivant, in eV over the valence edge of the material that each member names", "methods_and_checks": [{"for": ["0%: a dangling bond on Si, backed by three O, with Si"], "about": "Plane-wave PAW DFT, with waves that fade out about a cutoff of 510 eV and end at 561, the one k-point (¼, ¼, ¼) and 0.01 eV of Gaussian smearing. The meta-GGA r²SCAN and the screened hybrid HSE06 each relaxed all the atoms, at a fixed lattice. The learned potential PET-MAD proposed the forms. Each defect is in its lowest held charge, and a group such as OH is whole unless a note says otherwise. A layer's band edges are calculated apart, in the same functional on a k-mesh, and lined up by the potential at its inner atoms. They are the bulk material's, and lack a thin layer's confinement, though a monolayer's are those of the lone sheet. A crystal's have r²SCAN's shift from spin–orbit coupling, which nothing else has, and a glass's lie in the tails of its bands. Against 10 measured activation energies of H₂'s reaction with dangling bonds and of the H's loss, with zero-point terms, HSE06 was 0.35 eV off on average (16% of their size). That missed our marks, but beat predicting no change between like cases. The others' mean misses were: HISS 0.36 eV (17%), r²SCAN 0.39 eV (18%). At the Si and Ge of a channel, its barriers counted from H₂ in the gas were on average 0.33 eV too low (21%), and its energies to free an H atom 0.48 eV too high (18%). Some of the measured barriers count from H₂ dissolved in the oxide, which could move that first error by 0.1 eV (6%) either way. Those are all in Si, SiGe, SiC or SiO₂, and no other material's, passivant's or step's energy was checked. r²SCAN's anharmonic X–H stretches were on average 2.6% from 12 measured ones, some of them on free surfaces. That failed our check, as it did no better between like cases than predicting no change. Against 10 measured levels of dangling bonds at Si and SiC under SiO₂, HSE06 was 0.58 eV off on average (28% of the gap). That failed our check, as it did no better between like cases than predicting no change. On Si its +1/0 levels were on average 0.31 eV too low (28%), and its 0/−1 levels 0.13 eV too high (12%). On SiC those of a C adatom over a second-layer C, which may not be the measured centre, were 2.01 eV too high (62%). Against 46 measured levels of main-group defects in bulk crystals, placed in the middle of such stacks' channels, HSE06 gave a value for 43, and was 0.13 eV off on average (7% of the gap). That missed our marks, but beat predicting no change between like cases. Against 24 measured levels of transition metals placed likewise, HSE06 was 0.18 eV off on average (13% of the gap). That passed our check. Against 9 measured levels in insulators, which are less surely assigned, HSE06 gave a value for 7, and was 0.54 eV off on average (8% of the insulator's calculated gap), mostly too low. That missed our marks, but beat predicting no change between like cases. Against 36 measured valence offsets at insulators, HSE06 was 0.73 eV off on average (36% of their size), mostly too low. That missed our marks, but beat predicting no change between like cases. HSE06's isotropic hyperfine couplings were a median of 22% from 9 measured ones. That missed our marks, but beat predicting no change between like cases. For SiO₂ on Si(110), the HSE06 barrier for holes from Si into amorphous SiO₂, as a mean over its interfaces, is 0.91 eV (20%) under the median of 4 laboratories' measurements. For SiO₂ on Si(110), the HSE06 barrier for electrons from the valence edge of Si into amorphous SiO₂, as a mean over its interfaces, is 0.33 eV (8%) under the median of 2 laboratories' measurements."}, {"for": ["25%: a dangling bond on Si, backed by three O, with Si₀.₇₅Ge₀.₂₅"], "about": "Plane-wave PAW DFT, with waves that fade out about a cutoff of 510 eV and end at 561, the one k-point (¼, ¼, ¼) and 0.01 eV of Gaussian smearing. The meta-GGA r²SCAN and the screened hybrid HSE06 each relaxed all the atoms, at a fixed lattice. The learned potential PET-MAD proposed the forms. Each defect is in its lowest held charge, and a group such as OH is whole unless a note says otherwise. A layer's band edges are calculated apart, in the same functional on a k-mesh, and lined up by the potential at its inner atoms. They are the bulk material's, and lack a thin layer's confinement, though a monolayer's are those of the lone sheet. A crystal's have r²SCAN's shift from spin–orbit coupling, which nothing else has, and a glass's lie in the tails of its bands. Against 10 measured activation energies of H₂'s reaction with dangling bonds and of the H's loss, with zero-point terms, HSE06 was 0.35 eV off on average (16% of their size). That missed our marks, but beat predicting no change between like cases. The others' mean misses were: HISS 0.36 eV (17%), r²SCAN 0.39 eV (18%). At the Si and Ge of a channel, its barriers counted from H₂ in the gas were on average 0.33 eV too low (21%), and its energies to free an H atom 0.48 eV too high (18%). Some of the measured barriers count from H₂ dissolved in the oxide, which could move that first error by 0.1 eV (6%) either way. Those are all in Si, SiGe, SiC or SiO₂, and no other material's, passivant's or step's energy was checked. r²SCAN's anharmonic X–H stretches were on average 2.6% from 12 measured ones, some of them on free surfaces. That failed our check, as it did no better between like cases than predicting no change. Against 10 measured levels of dangling bonds at Si and SiC under SiO₂, HSE06 was 0.58 eV off on average (28% of the gap). That failed our check, as it did no better between like cases than predicting no change. On Si its +1/0 levels were on average 0.31 eV too low (28%), and its 0/−1 levels 0.13 eV too high (12%). On SiC those of a C adatom over a second-layer C, which may not be the measured centre, were 2.01 eV too high (62%). Against 46 measured levels of main-group defects in bulk crystals, placed in the middle of such stacks' channels, HSE06 gave a value for 43, and was 0.13 eV off on average (7% of the gap). That missed our marks, but beat predicting no change between like cases. Against 24 measured levels of transition metals placed likewise, HSE06 was 0.18 eV off on average (13% of the gap). That passed our check. Against 9 measured levels in insulators, which are less surely assigned, HSE06 gave a value for 7, and was 0.54 eV off on average (8% of the insulator's calculated gap), mostly too low. That missed our marks, but beat predicting no change between like cases. Against 36 measured valence offsets at insulators, HSE06 was 0.73 eV off on average (36% of their size), mostly too low. That missed our marks, but beat predicting no change between like cases. HSE06's isotropic hyperfine couplings were a median of 22% from 9 measured ones. That missed our marks, but beat predicting no change between like cases."}], "members": [{"member": "0%: a dangling bond on Si, backed by three O, with Si", "note": "The stack was built round an H atom at this site, so a larger passivant may have less room than one that was there as the insulator grew.", "HSE06": 0.01, "HISS": 0.28, "TASK": -0.42, "r²SCAN": -0.16}, {"member": "25%: a dangling bond on Si, backed by three O, with Si₀.₇₅Ge₀.₂₅", "note": "The stack was built round an H atom at this site, so a larger passivant may have less room than one that was there as the insulator grew. Bare: In r²SCAN the search found a lower electronic state for charge −1, whose energy is given without a relaxation of its own.", "HSE06": -0.27, "HISS": -0.01, "TASK": -0.64}], "agreement": {"margin": 0.05, "HISS against HSE06": {"on_each_member's_sign": {"agree": 0, "disagree": 0, "too_close_to_tell": 2}, "on_each_pair's_order": {"agree": 1, "disagree": 0}, "mean_difference": 0.265, "mean_absolute_difference_as_percent_of_the_mean_size": 189.3, "mean_absolute_difference_in_changes_between_members_as_percent_of_their_mean_size": 3.6}, "TASK against HSE06": {"on_each_member's_sign": {"agree": 1, "disagree": 0, "too_close_to_tell": 1}, "on_each_pair's_order": {"agree": 1, "disagree": 0}, "mean_difference": -0.4, "mean_absolute_difference_as_percent_of_the_mean_size": 285.7, "mean_absolute_difference_in_changes_between_members_as_percent_of_their_mean_size": 21.4}}}]}